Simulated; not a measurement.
{"formula": "Zr2NbPt", "space_group": "P4/mmm", "property": "Bader charges", "method": {"name": "r²SCAN, with Bader's analysis of the density", "program": "our DFT code", "known_error": "In our tests on over 100 crystals, our DFT code's and VASP's mean charges of an element differed by 0.01 e in the median, and by about 0.3 e at most, in perchlorates, where our DFT code's match a calculation with all the electrons."}, "notes": ["A Bader charge is not an oxidation state: in a salt it's usually smaller, and in an alloy it also counts how the atoms share the space.", "Our own script averages the atoms' charges, and gives any maximum of the density on a bond between two like atoms of a non-metal or metalloid to those atoms.", "Electrons between the atoms, as in an electride, count as an atom's unless the density has a maximum there.", "The values leave out spin–orbit coupling."], "values": {"mean_charges_e": {"Zr": 1.18, "Nb": -0.58, "Pt": -1.78}, "mean_basin_volumes_Å3": {"Zr": 15.2, "Nb": 21.7, "Pt": 24.8}}, "structure": {"cell": {"a": 3.389, "c": 6.705}, "sites": [["Zr", "2g", 0, 0, 0.255], ["Nb", "1c", 0.5, 0.5, 0], ["Pt", "1d", 0.5, 0.5, 0.5]], "relaxed_in": "r²SCAN", "starting_structure": "a calculated one from the Alexandria database"}, "ground_state": {"method": "r²SCAN", "program": "our DFT code", "energy_above_hull_meV_per_atom": 64, "magnetic_order": "none"}, "run_times": {"this_property": ["Our DFT code, r²SCAN single point with Bader charges (4 atoms, 2,700 k-points): 19 s on 4 vCPUs (AMD EPYC)."]}}